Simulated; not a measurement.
{"material": "Two layers of WS₂, parallel, under a vertical pressure of 1 GPa", "series": ["Two layers of WS₂, parallel: the vertical pressure changes"], "method": "Plane-wave PAW DFT in VASP, with static nuclei and a dipole correction, for a free-standing stack. It's relaxed in r²SCAN+rVV10 at 380 eV and 12×12 k-points, and again in each of rev-vdW-DF2, optB86b-vdW and LDA, on that method's own lattice. The lattice is the lone layer's. HSE06-D3(BJ) gives single points on the r²SCAN+rVV10 structures, at 350 eV and 9×9 k-points. Levels are generalised Kohn–Sham ones, on the mesh and the lines of symmetry, or for HSE06 on its mesh and at the main method's edges and valleys. Spin–orbit coupling is left out unless it's named, and starts with spin were tried in r²SCAN+rVV10. Each layer's type of structure is assumed, and it may never have been made in that form. The whole upper layer is shifted along the cell's long diagonal, and at each shift only its mean place in the plane is held. Each stacking keeps its symmetry, which in the hollows is threefold. Barriers and stresses are read from a Fourier series through those energies and slopes. The pressure is a constant force on the outermost atoms, whose work the energies include. Real bilayers switch by moving their walls, so the barrier gives no coercive field. The FFT grids are set by hand, so that compared runs share them, and VASP warns wherever one is under its accurate size.", "definitions": "In the eclipsed stacking the facing anions lie over each other, and the hollow ones are a third and two thirds of the cell's long diagonal from it. A stacking's letters are its planes' sites from the bottom, with capitals for the anions and a space between layers. Two layers are parallel if the sites run the same way from the first plane of each to its second. The binding energy is against the layers alone on the same lattice, per area of one interface, and a spacing is between the facing planes of atoms. The potential's step is the electrostatic potential in the vacuum above less that below, and so is positive where the dipole points up. An electron's vacuum level is that much higher below than above. The polarisation is the dipole per area, which is ε₀ times the step. The moved electrons are those that cross the middle of a gap as the layers are put together.", "known_errors": ["Against measurements, r²SCAN+rVV10's mean absolute error, as a share of their mean, is 16% for the steps of BN's and four dichalcogenides' parallel stacks of 2 to 6 layers (chiefly Wang et al., arXiv:2108.07659, and Cao et al., arXiv:2407.20303; 14 values, mostly too low; 18% in changes between like cases, with 13 of 16 the right way; mark met); 2.8% for a BN bilayer's steps up to 1.7 GPa (arXiv:2609.30491; 5 values, mostly too high; 13% in changes between like cases, with 10 of 10 the right way; mark met); 6% for the splittings at K between the layers of WSe₂ (2 values; 36% in changes between like cases, with 1 of 1 the right way; mark met); 7% for bilayers' shear modes (10 values, mostly too low; 29% in changes between like cases, with 4 of 4 the right way; mark met); 6% for their breathing modes (7 values, mostly too low; 48% in changes between like cases, with 5 of 5 the right way; mark met); 51% for a shear wall's width in WS₂ (Weston et al., arXiv:1911.12664, who don't define it; 1 value, too high; mark missed); 0.3% for hexagonal layers' lattice constants, against their bulk crystals' (11 values, mostly too high; 2.2% in changes between like cases, with 53 of 53 the right way; mark met); 1.6% for the distances between layers' middles, against their bulk crystals' (13 values, mostly too high; 3.4% in changes between like cases, with 67 of 67 the right way; mark met). The marks are our own, and were set beforehand.", "Barriers and binding energies weren't checked against measurements. In an early sample of these bilayers, the bridge's energy differs from the RPA's by 6% (40 cases, and 30% at worst) in r²SCAN+rVV10, and by 77% (40 cases, mostly above, and 124% at worst) in HSE06-D3(BJ). Neither the RPA nor HSE06-D3(BJ) has its own spacings, on which that energy depends steeply.", "The LDA has no long-range dispersion. Its binding energies in an early sample of bilayers differ from r²SCAN+rVV10's by 34% (144 cases, mostly below, and 50% at worst).", "In an early sample, Quantum ESPRESSO differs from VASP by 7% (47 cases, mostly below, and at worst −9.9 against +1.9 mV) in the step, and 11% (56 cases, mostly below, and 18% at worst) in the bridge's energy. Each such percentage is the sum of the differences' sizes over the sum of the values'. A later case can differ by more than the sample's worst.", "A Janus layer's own step differs between the codes through Quantum ESPRESSO's potentials, which were made for PBE. In one MoSSe layer its step is 11% under VASP's with PseudoDojo's and 5% over with SG15's, while harder potentials move VASP's by under 2%.", "Band edges and gaps weren't checked against measurements. These methods' gaps, HSE06's included, are usually under a free layer's quasiparticle gap."], "layers_from_the_bottom": [{"layer": "WS₂", "structure": "trigonal prismatic (H)", "r²SCAN+rVV10": {"own_lattice_constant_A": 3.173, "strain_percent": 0.0, "size_of_its_own_step_V": 0.0}}], "symmetry": "The two hollow stackings are each other's mirror images, with the same energy and opposite dipoles. So only the first is listed, and the bridge and the eclipsed stacking have no vertical dipole.", "lattice_constant_A": {"r²SCAN+rVV10": 3.173, "rev-vdW-DF2": 3.17, "optB86b-vdW": 3.168, "LDA": 3.131}, "stackings": {"first hollow": {"sites": "AbA BcB", "spacing_A": {"r²SCAN+rVV10": 3.018, "rev-vdW-DF2": 2.938, "optB86b-vdW": 2.953, "LDA": 2.829}, "potential's_step_mV": {"r²SCAN+rVV10": -68.5, "rev-vdW-DF2": -76.9, "optB86b-vdW": -73.0, "LDA": -98.1, "HSE06-D3(BJ)": -62.4}, "upward_force_left_on_the_upper_layer_eV_per_A_per_cell": {"HSE06-D3(BJ)": -0.153}, "electrons_moved_up_1e12_per_cm2": {"r²SCAN+rVV10": [2.21]}, "rise_of_the_mean_potential_at_the_atoms_between_the_layers_mV": {"r²SCAN+rVV10": -67.5, "rev-vdW-DF2": -75.5, "rev-vdW-DF2 with spin–orbit coupling": -74.9, "optB86b-vdW": -71.8, "LDA": -96.1, "HSE06": -61.7}, "shear_mode_of_rigid_layers_per_cm": {"r²SCAN+rVV10": 19.4, "rev-vdW-DF2": 20.6, "optB86b-vdW": 20.2, "LDA": 22.9}, "breathing_mode_of_rigid_layers_per_cm": {"r²SCAN+rVV10": 34.4, "rev-vdW-DF2": 35.2, "optB86b-vdW": 34.7, "LDA": 35.6}, "gap_eV": {"r²SCAN+rVV10": 1.42, "rev-vdW-DF2": 1.341, "rev-vdW-DF2 with spin–orbit coupling": 1.196, "optB86b-vdW": 1.367, "LDA": 1.246, "HSE06": 1.815}, "valence_and_conduction_edges_against_the_vacuum_above_eV": {"r²SCAN+rVV10": [-5.487, -4.067], "rev-vdW-DF2": [-5.515, -4.174], "rev-vdW-DF2 with spin–orbit coupling": [-5.508, -4.312], "optB86b-vdW": [-5.482, -4.115], "LDA": [-5.449, -4.204], "HSE06": [-5.694, -3.88]}, "their_places": {"r²SCAN+rVV10": ["Γ, with 46% and 54% on the layers from the bottom", "K, with 100% and 0% on the layers from the bottom"], "rev-vdW-DF2 with spin–orbit coupling": ["Γ, with 46% and 54% on the layers from the bottom", "0.53 of the way from Γ to K, with 64% and 36% on the layers from the bottom"], "HSE06": ["Γ, with 46% and 54% on the layers from the bottom", "K, with 100% and 0% on the layers from the bottom"]}, "splitting_of_the_top_two_filled_levels_at_K_meV": {"r²SCAN+rVV10": 77.0, "rev-vdW-DF2": 87.0, "rev-vdW-DF2 with spin–orbit coupling": 88.0, "optB86b-vdW": 83.0, "LDA": 114.0, "HSE06": 71.0}}, "bridge": {"sites": "midway between the hollows", "energy_over_the_first_hollow_meV_per_cell": {"r²SCAN+rVV10": 19.28, "LDA": 24.81, "HSE06-D3(BJ)": 31.04}, "spacing_A": {"r²SCAN+rVV10": 3.117, "LDA": 2.957}, "upward_force_left_on_the_upper_layer_eV_per_A_per_cell": {"HSE06-D3(BJ)": -0.144}}, "eclipsed": {"sites": "AbA AbA", "energy_over_the_first_hollow_meV_per_cell": {"r²SCAN+rVV10": 96.56, "optB86b-vdW": 96.89, "LDA": 100.6, "HSE06-D3(BJ)": 152.9}, "spacing_A": {"r²SCAN+rVV10": 3.573, "rev-vdW-DF2": 3.511, "optB86b-vdW": 3.517, "LDA": 3.501}, "upward_force_left_on_the_upper_layer_eV_per_A_per_cell": {"HSE06-D3(BJ)": -0.122}}}, "sliding_between_the_hollows": {"change_in_the_step_from_the_first_to_the_second_mV": {"r²SCAN+rVV10": 136.9, "rev-vdW-DF2": 153.8, "optB86b-vdW": 145.9, "LDA": 196.1, "HSE06-D3(BJ)": 124.7}, "half_the_change_in_polarisation_pC_per_m": {"r²SCAN+rVV10": 0.606, "rev-vdW-DF2": 0.681, "optB86b-vdW": 0.646, "LDA": 0.868, "HSE06-D3(BJ)": 0.552}, "methods_agree_on_that_change's_sign": "yes", "barrier_from_the_lower_hollow_meV_per_cell": {"r²SCAN+rVV10": 19.28, "LDA": 24.81}, "barrier_from_the_lower_hollow_meV_per_A2": {"r²SCAN+rVV10": 2.211, "LDA": 2.923}, "largest_shear_stress_out_of_the_lower_hollow_MPa": {"r²SCAN+rVV10": 607.0, "optB86b-vdW": 649.0, "LDA": 824.0}}, "lone_wall_between_opposite_domains": {"model": "These are worked out from each method's sliding curve and the layer's stiffness, by the continuum Frenkel–Kontorova model of two flat sheets that share the strain, and not from a cell with a wall in it. A shear wall runs along the slip, and a tensile one across it. The width is the slip over its steepest gradient.", "layer's_C11_and_C12_N_per_m": {"r²SCAN+rVV10": [159.1, 35.3], "rev-vdW-DF2": [150.3, 31.2], "optB86b-vdW": [151.2, 31.5], "LDA": [158.4, 32.1]}, "shear_wall's_energy_eV_per_nm": {"r²SCAN+rVV10": 1.128, "rev-vdW-DF2": 1.167, "optB86b-vdW": 1.146, "LDA": 1.302}, "shear_wall's_width_nm": {"r²SCAN+rVV10": 3.83, "rev-vdW-DF2": 3.57, "optB86b-vdW": 3.65, "LDA": 3.32}, "tensile_wall's_energy_eV_per_nm": {"r²SCAN+rVV10": 1.809, "rev-vdW-DF2": 1.853, "optB86b-vdW": 1.821, "LDA": 2.063}, "tensile_wall's_width_nm": {"r²SCAN+rVV10": 6.14, "rev-vdW-DF2": 5.66, "optB86b-vdW": 5.79, "LDA": 5.26}}, "r²SCAN+rVV10_along_the_long_diagonal": {"shift_from_the_eclipsed_stacking_A": [0.0, 0.916, 1.832, 2.29, 2.748], "energy_meV_per_cell": [96.56, 59.25, 0.0, 10.92, 19.28], "spacing_A": [3.573, 3.341, 3.018, 3.074, 3.117], "potential's_step_mV": [0.0, -12.1, -68.5, -44.3, 0.0]}, "r²SCAN+rVV10_structure_in_the_first_hollow": {"cell_A": [[2.7482, -1.5867, 0.0], [2.7482, 1.5867, 0.0], [0.0, 0.0, 24.0]], "fractional_positions": {"S": "0.0000 0.0000 0.3069; 0.0000 0.0000 0.4371; 0.3333 0.3333 0.5629; 0.3333 0.3333 0.6931", "W": "0.3333 0.3333 0.3720; 0.6667 0.6667 0.6280"}}, "run_times": ["r²SCAN+rVV10 relaxation in VASP, 5 runs (3 to 6 atoms): 40 to 253 s each on 8 vCPUs (AMD EPYC, Intel Xeon).", "r²SCAN+rVV10 relaxation in VASP, 6 runs (3 to 6 atoms): 91 to 313 s each on 16 vCPUs (AMD EPYC, Intel Xeon).", "r²SCAN+rVV10 single point and bands in VASP (6 atoms): 138 s on 16 vCPUs (AMD EPYC).", "r²SCAN+rVV10 single points in VASP (6 atoms): 411 s on 8 vCPUs (AMD EPYC).", "rev-vdW-DF2 relaxation in VASP, 9 runs (3 to 6 atoms): 31 to 302 s each on 8 vCPUs (AMD EPYC, Intel Xeon).", "rev-vdW-DF2 single point and bands in VASP (6 atoms): 95 s on 8 vCPUs (Intel Xeon).", "rev-vdW-DF2 single point and bands with spin–orbit coupling in VASP (6 atoms): 273 s on 16 vCPUs (Intel Xeon).", "rev-vdW-DF2 single points in VASP (6 atoms): 173 s on 8 vCPUs (AMD EPYC).", "optB86b-vdW relaxation in VASP, 9 runs (3 to 6 atoms): 34 to 276 s each on 8 vCPUs (AMD EPYC, Intel Xeon).", "optB86b-vdW single point and bands in VASP (6 atoms): 85 s on 8 vCPUs (AMD EPYC).", "optB86b-vdW single points in VASP (6 atoms): 196 s on 8 vCPUs (Intel Xeon).", "LDA relaxation in VASP, 9 runs (3 to 6 atoms): 21 to 314 s each on 8 vCPUs (AMD EPYC, Intel Xeon).", "LDA single point and bands in VASP (6 atoms): 79 s on 8 vCPUs (Intel Xeon).", "LDA single points in VASP (6 atoms): 182 s on 8 vCPUs (AMD EPYC).", "HSE06-D3(BJ) single point in VASP, 3 runs (6 atoms): 555 to 1,378 s each on 32 vCPUs (AMD EPYC).", "r²SCAN+rVV10 single points with spin in VASP (6 atoms): 460 s on 8 vCPUs (Intel Xeon).", "r²SCAN+rVV10 single points of the layers, together and alone, in VASP (6 atoms): 148 s on 8 vCPUs (AMD EPYC)."]}